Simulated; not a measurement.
{"material": "amorphous SiO₂/largely crystalline HfO₂ with an oxide layer of Rb, at 10.9×10¹⁴ cations/cm²", "family": "thinner and thicker dipole layers between amorphous silica and largely crystalline hafnia", "design": {"dopant": "Rb", "codopant": null, "share": 50, "cations": 12}, "added_cations_1e14_per_cm2": {"Rb": 10.88}, "method": "Learned potentials made this structure. NEP89 quenched the two films, and PET-MAD relaxed them, and then, with every mass set to 25 u, melted the middle of the stack at 5000 K, held it at 3200 K for 4.5 ps, cooled it to 1400 K in 9 ps and then to 100 K, and relaxed it. r²SCAN at 500 eV (PAW, Γ point, dipole correction) then relaxed it for up to 12 steps, towards 0.12 eV/Å. Atoms tagged 0 stayed where the potentials put them, and those tagged 2 moved as one body. The undoped stacks' and crystalline oxides' values were calculated beforehand in the DFT code, with the same PAW files. A threshold shift is the vacuum step of a blank, which is the same stack with a layer of HfO₂, less this stack's. The blank's layer has as many cations as this one. What HSE06 adds to the blank is taken from a blank with eight. No cell was tested for whether bonds still join the silica to the hafnia.", "check_against_measurements": "At this dose the method failed its check. With La, Al and Y, mean shifts from the blank were 0.37 V off, where predicting no shift gives 0.29, though the three came out in the measured order. From the stack with no layer, which wasn't the check's zero, they were 0.20 V off. The measured values were interpolated or scaled from other doses, and the other elements and quantities are unchecked at this one. No measured shift was compared for Rb.", "limits": "There is no silicon channel, gate metal or fixed charge, and the layer was put at the interface by hand. The potentials have no explicit long-range electrostatics. PET-MAD's energies favour large dipoles more than r²SCAN's do, so it probably exaggerates differences between layers. The slab's free faces can set its gap. The melt's height is fixed by an assumed volume for each oxide, which the added thickness mostly repeats.", "note": "This is one small glass. Its step scatters from glass to glass by 0.6 to 1.2 V, depending on the layer, so only the mean of many is a prediction. A state's shares are as the DFT code divides it among the atoms, and another division would give other shares.", "zero_of_the_shifts": "The blank only adds HfO₂ to HfO₂, which should shift nothing, yet its vacuum step lies 0.41 ± 0.05 V from that of the stack with no layer, for an unknown cause. So the zero of these shifts is unsure by about that much, and those from the blank were mostly more negative than the measured ones.", "threshold_shift_of_all_cells_V": {"mean": -2.973, "standard_error": 0.124, "cells": 98, "mean_from_the_stack_with_no_layer": -2.576}, "r2SCAN": {"vacuum_step_hafnia_less_silica_eV": -0.122, "slab_gap_eV": 4.132, "highest_filled_state_shares": {"O": 0.93, "Si": 0.01, "Hf": 0.03, "Rb": 0.02}, "lowest_empty_state_shares": {"O": 0.6, "Si": 0.14, "Hf": 0.06, "Rb": 0.21}, "threshold_shift_V": -2.007, "largest_force_left_eV_per_angstrom": 1.021, "dopants": {"Rb": {"effective_coordination_number": 5.78, "oxygen_bond_angstrom": 2.943, "share_of_its_oxygens_on_Si": 0.56, "share_of_its_oxygens_on_Hf": 0.51}}, "Si_O_Si_bridges": 43, "oxygens_on_one_Si": 10, "O_O_bonds": 0}, "structure_from_the_learned_potentials": {"cell_angstrom": [10.5, 10.5, 31.0], "elements": "O Si O O O O O O O O O O O Si Si Si O O Si Si O O O O Si Si O Si Si O Si O Si O O O O Si O Si Si O O O Si O O O O O Si O O O O O O O Si O Si O Si O O Si Si Si Si O O O O Hf O O O Hf O O O Hf O O Hf O O Hf Hf O O Hf O O O O Hf O O O O Hf Hf O Hf O Hf Hf O Hf O O O Hf O O Hf O O Hf O O O Hf Hf O Hf O O O O Hf Hf O O Hf O O O O O Hf O O Rb Rb Rb Rb O Rb O O Rb Rb O Rb Rb O O Rb Rb Rb", "tags": "100110001110111100110010000011100110110001111101011010011110000111001100121121222111221122211111122121222221211212221121221121112212211221112221111111111111111111", "positions_angstrom": [[8.79, 8.109, 12.706], [8.002, 7.991, 6.11], [7.133, 3.147, 7.481], [7.821, 6.573, 9.565], [2.651, 5.745, 11.09], [8.863, 3.274, 5.573], [6.727, 7.056, 5.723], [1.797, 2.548, 8.56], [0.417, 7.123, 11.245], [4.81, 7.103, 15.857], [3.186, 8.04, 9.921], [3.029, 1.208, 6.646], [0.255, 9.64, 11.918], [3.706, 0.167, 12.224], [10.235, 3.56, 11.868], [6.228, 7.727, 16.19], [7.755, 9.486, 5.448], [6.931, 1.698, 5.224], [5.611, 2.252, 13.57], [5.888, 0.104, 15.639], [6.109, 5.636, 7.856], [7.339, 0.576, 7.584], [0.429, 3.577, 10.345], [2.779, 5.827, 8.462], [5.842, 5.8, 6.269], [6.678, 1.872, 8.351], [9.803, 2.257, 8.029], [6.895, 0.259, 6.026], [3.391, 9.584, 9.6], [1.942, 6.743, 13.496], [1.391, 6.175, 12.149], [10.271, 7.116, 8.241], [10.006, 3.238, 6.71], [2.184, 0.787, 11.949], [6.592, 2.64, 12.298], [5.298, 10.439, 6.028], [6.412, 1.037, 14.347], [7.29, 3.207, 10.985], [10.113, 4.796, 7.156], [2.876, 5.554, 6.862], [8.895, 7.682, 8.9], [6.439, 4.358, 10.211], [8.682, 3.854, 11.379], [1.875, 10.125, 9.657], [9.854, 8.307, 11.584], [10.371, 2.347, 12.842], [8.03, 8.326, 7.695], [5.096, 3.481, 14.382], [1.516, 6.285, 6.277], [4.369, 1.543, 12.766], [1.048, 0.154, 10.977], [4.183, 9.732, 8.194], [7.189, 1.969, 9.88], [0.881, 2.665, 6.061], [4.234, 6.1, 6.138], [9.2, 8.695, 10.095], [6.707, 0.737, 16.934], [4.273, 10.454, 10.65], [3.39, 6.472, 9.841], [3.01, 3.944, 6.668], [10.464, 6.344, 6.817], [6.355, 4.455, 5.454], [4.367, 0.51, 7.232], [0.461, 4.87, 12.517], [0.0, 1.103, 10.205], [6.419, 5.774, 9.42], [2.219, 2.569, 6.98], [7.271, 3.165, 5.868], [0.334, 2.376, 9.29], [5.02, 6.359, 10.038], [9.401, 7.14, 5.811], [5.075, 1.674, 8.134], [5.186, 9.901, 20.778], [9.204, 10.137, 25.348], [0.419, 2.156, 22.164], [10.253, 10.146, 20.539], [5.704, 8.673, 23.955], [9.334, 6.057, 21.706], [2.204, 0.896, 23.768], [2.205, 3.421, 23.956], [7.455, 0.93, 25.724], [6.791, 8.66, 20.825], [0.655, 4.873, 21.374], [8.006, 9.118, 19.287], [7.453, 7.555, 24.244], [3.953, 6.181, 25.716], [1.422, 9.893, 18.428], [2.123, 3.164, 21.498], [2.205, 10.138, 25.349], [3.956, 8.989, 25.776], [9.202, 0.89, 23.765], [5.809, 1.136, 21.547], [7.507, 2.319, 22.036], [1.194, 2.258, 17.087], [7.652, 4.939, 21.55], [7.628, 7.471, 22.19], [7.816, 0.48, 18.518], [3.955, 0.931, 25.719], [2.205, 8.671, 23.957], [3.934, 7.234, 22.091], [5.705, 6.147, 23.763], [2.098, 6.451, 21.557], [3.954, 2.306, 24.249], [9.204, 3.416, 23.96], [5.704, 4.89, 25.345], [7.451, 3.74, 25.774], [3.953, 7.557, 24.246], [8.008, 6.939, 18.226], [7.453, 8.989, 25.771], [0.106, 8.538, 19.226], [1.642, 7.363, 19.807], [0.456, 3.738, 25.774], [5.575, 4.098, 20.257], [5.705, 10.139, 25.348], [9.206, 8.668, 23.956], [0.452, 6.179, 25.724], [7.443, 3.578, 20.087], [5.937, 6.916, 20.155], [9.208, 6.14, 23.763], [9.265, 1.004, 21.592], [2.199, 6.145, 23.766], [3.955, 3.74, 25.774], [1.82, 2.315, 19.814], [0.559, 1.205, 18.496], [0.454, 7.551, 24.25], [7.481, 6.635, 16.194], [5.411, 5.644, 21.525], [3.339, 4.833, 21.315], [0.455, 8.987, 25.776], [7.454, 6.182, 25.716], [6.457, 1.68, 19.655], [2.204, 4.889, 25.347], [7.453, 2.303, 24.25], [9.251, 6.99, 19.996], [3.936, 2.104, 22.033], [0.455, 2.303, 24.248], [5.704, 3.423, 23.954], [9.047, 1.974, 19.697], [9.808, 7.606, 17.612], [0.403, 7.415, 22.2], [5.707, 0.897, 23.767], [9.204, 4.888, 25.348], [0.452, 0.928, 25.72], [7.554, 10.354, 21.702], [2.547, 8.776, 15.175], [2.173, 2.745, 14.487], [2.454, 10.009, 21.471], [4.748, 6.612, 13.205], [6.558, 9.115, 15.331], [9.337, 0.473, 14.578], [4.347, 0.156, 15.932], [7.951, 4.894, 18.626], [0.527, 4.791, 18.361], [5.644, 4.546, 16.721], [3.977, 9.358, 13.003], [3.828, 8.314, 18.414], [9.737, 6.595, 14.717], [9.466, 0.406, 17.534], [6.372, 8.098, 17.779], [4.017, 1.668, 18.11], [3.653, 3.121, 10.545], [6.884, 9.838, 11.8]]}, "structure_after_r2SCAN": {"cell_angstrom": [10.5, 10.5, 31.0], "elements": "O Si O O O O O O O O O O O Si Si Si O O Si Si O O O O Si Si O Si Si O Si O Si O O O O Si O Si Si O O O Si O O O O O Si O O O O O O O Si O Si O Si O O Si Si Si Si O O O O Hf O O O Hf O O O Hf O O Hf O O Hf Hf O O Hf O O O O Hf O O O O Hf Hf O Hf O Hf Hf O Hf O O O Hf O O Hf O O Hf O O O Hf Hf O Hf O O O O Hf Hf O O Hf O O O O O Hf O O Rb Rb Rb Rb O Rb O O Rb Rb O Rb Rb O O Rb Rb Rb", "tags": "100110001110111100110010000011100110110001111101011010011110000111001100121121222111221122211111122121222221211212221121221121112212211221112221111111111111111111", "positions_angstrom": [[8.853, 7.988, 12.729], [8.002, 7.991, 6.11], [7.133, 3.147, 7.481], [7.834, 6.569, 9.55], [2.669, 5.724, 11.077], [8.863, 3.274, 5.573], [6.727, 7.056, 5.723], [1.797, 2.548, 8.56], [0.479, 7.112, 11.229], [5.503, 7.297, 15.401], [3.209, 8.051, 9.953], [3.029, 1.208, 6.646], [0.271, 9.613, 11.914], [3.714, 0.2, 12.259], [10.218, 3.537, 11.877], [6.53, 8.208, 16.118], [7.755, 9.486, 5.448], [6.931, 1.698, 5.224], [5.487, 2.532, 13.599], [5.928, 0.67, 15.877], [6.109, 5.636, 7.856], [7.339, 0.576, 7.584], [0.406, 3.552, 10.353], [2.779, 5.827, 8.462], [5.842, 5.8, 6.269], [6.678, 1.872, 8.351], [9.803, 2.257, 8.029], [6.895, 0.259, 6.026], [3.428, 9.595, 9.631], [1.982, 6.695, 13.503], [1.417, 6.15, 12.146], [10.271, 7.116, 8.241], [10.006, 3.238, 6.71], [2.196, 0.803, 11.959], [6.445, 2.838, 12.291], [5.298, 10.439, 6.028], [6.435, 1.666, 14.62], [7.263, 3.243, 10.982], [10.113, 4.796, 7.156], [2.876, 5.554, 6.862], [8.895, 7.682, 8.9], [6.455, 4.385, 10.168], [8.666, 3.852, 11.405], [1.908, 10.134, 9.671], [9.883, 8.27, 11.586], [10.313, 2.325, 12.858], [8.03, 8.326, 7.695], [4.836, 3.826, 14.228], [1.516, 6.285, 6.277], [4.383, 1.548, 12.87], [1.063, 0.144, 10.993], [4.183, 9.732, 8.194], [7.163, 1.997, 9.889], [0.881, 2.665, 6.061], [4.234, 6.1, 6.138], [9.223, 8.666, 10.106], [6.654, 1.277, 17.223], [4.296, 10.48, 10.688], [3.395, 6.482, 9.836], [3.01, 3.944, 6.668], [10.464, 6.344, 6.817], [6.355, 4.455, 5.454], [4.367, 0.51, 7.232], [0.49, 4.838, 12.506], [0.024, 1.08, 10.19], [6.423, 5.8, 9.408], [2.219, 2.569, 6.98], [7.271, 3.165, 5.868], [0.333, 2.364, 9.29], [5.021, 6.375, 10.013], [9.401, 7.14, 5.811], [5.075, 1.674, 8.134], [5.236, 11.287, 20.96], [9.434, 11.367, 25.422], [0.66, 3.35, 22.228], [10.308, 11.324, 20.505], [5.934, 9.904, 24.029], [9.573, 7.347, 21.767], [2.434, 2.127, 23.842], [2.435, 4.652, 24.031], [7.685, 2.161, 25.798], [6.708, 9.832, 21.066], [0.895, 6.147, 21.448], [7.661, 9.977, 19.3], [7.683, 8.785, 24.319], [4.183, 7.412, 25.79], [1.579, 11.188, 18.491], [2.296, 4.403, 21.538], [2.435, 11.369, 25.424], [4.185, 10.219, 25.85], [9.432, 2.121, 23.84], [5.924, 2.594, 21.508], [7.762, 3.474, 22.158], [1.109, 3.491, 17.14], [7.984, 6.158, 21.608], [7.911, 8.789, 22.253], [7.823, 1.442, 18.837], [4.185, 2.161, 25.794], [2.435, 9.902, 24.032], [4.163, 8.503, 22.193], [5.935, 7.378, 23.837], [2.34, 7.711, 21.614], [4.184, 3.536, 24.323], [9.434, 4.647, 24.034], [5.934, 6.121, 25.419], [7.681, 4.971, 25.849], [4.183, 8.788, 24.321], [8.159, 8.053, 18.315], [7.683, 10.219, 25.846], [0.357, 9.73, 19.272], [1.936, 8.564, 19.835], [0.686, 4.968, 25.849], [5.854, 4.915, 20.842], [5.935, 11.37, 25.422], [9.436, 9.898, 24.031], [0.682, 7.409, 25.799], [7.756, 4.752, 20.198], [6.054, 7.986, 20.38], [9.438, 7.371, 23.838], [9.46, 2.223, 21.674], [2.429, 7.376, 23.84], [4.185, 4.971, 25.849], [1.998, 3.57, 19.844], [0.584, 2.449, 18.613], [0.684, 8.782, 24.324], [8.047, 7.568, 16.306], [5.558, 6.709, 21.726], [3.581, 6.078, 21.37], [0.685, 10.218, 25.85], [7.684, 7.412, 25.79], [6.645, 2.964, 19.567], [2.434, 6.12, 25.422], [7.683, 3.534, 24.324], [9.521, 8.169, 19.991], [4.051, 3.355, 22.123], [0.685, 3.533, 24.323], [5.934, 4.653, 24.028], [9.339, 3.32, 19.914], [9.937, 9.022, 17.682], [0.655, 8.695, 22.251], [5.937, 2.127, 23.842], [9.434, 6.119, 25.423], [0.682, 2.159, 25.794], [7.713, 11.65, 21.265], [2.998, 8.723, 15.31], [2.059, 3.022, 14.511], [2.558, 11.288, 21.553], [4.725, 6.43, 13.102], [6.639, 9.743, 15.462], [9.466, 0.608, 15.177], [4.361, 0.634, 16.056], [8.135, 6.014, 18.727], [0.743, 6.019, 18.458], [6.669, 4.86, 16.187], [3.975, 9.381, 13.027], [4.156, 9.621, 18.64], [9.918, 6.51, 14.734], [9.41, 1.625, 17.797], [6.267, 8.457, 17.683], [3.979, 2.692, 17.85], [3.674, 3.102, 10.571], [6.853, 9.755, 12.54]]}, "run_times": ["melt and quench of 2 cells with the learned potential PET-MAD, 64 runs (162 atoms): 3,650 to 7,437 s each on 4 vCPUs (AMD EPYC).", "r²SCAN relaxation, 106 runs (162 atoms): 187 to 972 s each on 16 vCPUs (AMD EPYC, Intel Xeon).", "HSE06 single point, 4 runs (162 atoms): 448 to 1,031 s each on 16 vCPUs (AMD EPYC, Intel Xeon).", "r²SCAN relaxation (162 atoms): 435 s on 16 vCPUs (AMD EPYC)."]}